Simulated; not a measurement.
{"formula": "BiCuP2Se6", "space_group": "R-3", "property": "electronic permittivity and Born charges", "method": {"name": "HSE06 perturbation theory, with the ions held, on the structure from r²SCAN+rVV10", "program": "dft", "known_error": "In our tests of HSE06 on 19 crystals without moments, the electronic permittivity was typically 2% from the measured one, and at worst 35% too low."}, "notes": ["Those differ slightly, which adds to the error of any difference between the runs, and can by itself fail a check.", "The indices and the reflectance, at normal incidence, hold well below the gap and above the vibrations, and the polarisability is by Clausius and Mossotti's relation. A single permittivity is a mean over directions, and the single index and the reflectance follow from the mean electronic permittivity. The principal indices are listed lowest first, and the birefringence is their spread.", "Tensors have x along a and y in the plane of a and b, and a Born tensor is that of the atom at its site's listed position, with a row for each direction of the field. An element's sites are numbered in the structure's order.", "The structure's stability wasn't tested in HSE06.", "The values leave out spin–orbit coupling.", "The remaining notes are on the crystal's structure and ground state.", "r²SCAN+rVV10 puts Cu's and Ag's filled d levels too high, so such a compound's gap is typically 0.6 to 1.1 eV too narrow, and can close.", "With spin–orbit coupling a gap in r²SCAN+rVV10 is usually too narrow, so it needn't be nearer the real one than the gap without."], "caution": "Some of these results are doubtful; see the notes after them.", "values": {"electronic_permittivity": 8.55, "refractive_index": 2.92, "principal_refractive_indices": [2.432, 3.142, 3.142], "birefringence": 0.711, "reflectance_below_the_gap": 0.24, "electronic_polarisability_Å3_per_formula_unit": 43.1, "electronic_permittivity_tensor": [[9.87, 0, 0], [0, 9.87, 0], [0, 0, 5.91]], "born_charges_e": [{"site": "Bi", "mean": 4.77, "tensor": [[5.8, 0.45, 0], [-0.45, 5.8, 0], [0, 0, 2.73]]}, {"site": "Cu", "mean": 0.71, "tensor": [[0.91, -0.15, 0], [0.15, 0.91, 0], [0, 0, 0.31]]}, {"site": "P1", "mean": 1.73, "tensor": [[2.43, -1.4, 0], [1.4, 2.43, 0], [0, 0, 0.35]]}, {"site": "P2", "mean": 1.59, "tensor": [[2.29, 0.68, 0], [-0.68, 2.29, 0], [0, 0, 0.18]]}, {"site": "Se1", "mean": -1.41, "tensor": [[-2.34, -0.68, 0.92], [-0.4, -1.23, -0.32], [0.35, 0.02, -0.66]]}, {"site": "Se2", "mean": -1.53, "tensor": [[-1.01, 0.73, -0.56], [0.17, -3.04, 0.6], [-0.51, 0.29, -0.53]]}]}, "structure": {"cell": {"a": 6.569, "c": 40.469}, "sites": [["Bi", "6c", 0, 0, 0.0909], ["Cu", "6c", 0, 0, 0.3837], ["P", "6c", 0, 0, 0.2205], ["P", "6c", 0, 0, 0.2765], ["Se", "18f", 0.0059, 0.3544, 0.3723], ["Se", "18f", 0.0093, 0.6245, 0.1272]], "relaxed_in": "r²SCAN+rVV10", "starting_structure": "a calculated one from the Open Quantum Materials Database"}, "ground_state": {"method": "r²SCAN+rVV10", "program": "dft", "energy_above_hull_meV_per_atom": 5, "magnetic_order": "none"}, "notes_on_the_results": {"notes": ["The field's first k-mesh was too coarse, so HSE06's response is from a finer one.", "Where the gap without exact exchange is narrow or closed, as it is here, HSE06's electronic permittivity can be far off. In our test on PbS, as HSE06 relaxed it, it was 24% too low.", "The remaining notes are on the crystal's structure and ground state.", "The ground state's band edges weren't searched for again with spin–orbit coupling, so its gap with that may be too wide."]}, "run_times": {"this_property": ["HSE06 single point (20 atoms, 16 k-points): 28 s on 16 vCPUs (AMD EPYC).", "HSE06 DFPT permittivity and Born charges with their ground state (20 atoms, 16 k-points): 31 min on 32 vCPUs (AMD EPYC).", "r²SCAN DFPT permittivity and Born charges with their ground state (20 atoms, 16 k-points): 3.8 min on 16 vCPUs (AMD EPYC).", "r²SCAN DFPT permittivity and Born charges with their ground state (20 atoms, 32 k-points, 108-point k-mesh for the density and further k-points of its own for the field's response): 4.0 min on 16 vCPUs (AMD EPYC).", "HSE06 DFPT permittivity and Born charges with their ground state (20 atoms, 49 k-points, further k-points of its own for the field's response): 4.0 min on 32 vCPUs (AMD EPYC).", "Together these used 21 vCPU-hours."]}}